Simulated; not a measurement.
{"material": "amorphous SiO₂/largely crystalline HfO₂ with an oxide layer of Pm", "family": "dipole layers between amorphous silica and largely crystalline hafnia", "design": {"dopant": "Pm", "codopant": null, "share": 50}, "added_cations_1e14_per_cm2": {"Pm": 7.26}, "method": "Learned potentials made this structure. NEP89 quenched the two films, and PET-MAD relaxed them, and then, with every mass set to 25 u, melted the middle of the stack at 5000 K, held it at 3200 K for 4.5 ps, cooled it to 1400 K in 9 ps and then to 100 K, and relaxed it. r²SCAN in our DFT code at 500 eV (PAW, Γ point, dipole correction) then relaxed it for up to 12 steps, towards 0.12 eV/Å. Atoms tagged 0 stayed where the potentials put them, and those tagged 2 moved as one body. The undoped stacks' and crystalline oxides' values were calculated beforehand in our DFT code, with the same PAW files. A threshold shift is the vacuum step of a blank, which is the same stack with a layer of HfO₂, less this stack's. The learned potential is poor for open 4f shells, so it melted La in place of Pm, and only the DFT relaxation tells the two apart. There Pm is trivalent, with its 4f electrons held in the core, so their levels are left out of the gap.", "check_against_measurements": "This method missed its check: for six elements, differences between mean shifts were 0.32 V off, where 0.25 was allowed and predicting no change gives 0.44. That supports a large change's direction, and not its size. The other quantities are unchecked. No measured shift was compared for Pm.", "limits": "There is no silicon channel, gate metal or fixed charge, and the layer was put at the interface by hand. The potentials have no explicit long-range electrostatics. PET-MAD's energies favour large dipoles more than r²SCAN's do, so it probably exaggerates differences between layers. The slab's free faces can set its gap. The melt's height is fixed by an assumed volume for each oxide, which the added thickness mostly repeats.", "note": "This is one small glass. Its step scatters from glass to glass by 0.6 to 1.2 V, depending on the layer, so only the mean of many is a prediction. A state's shares are as our DFT code divides it among the atoms, and another division would give other shares.", "caution": "Some of these results are doubtful; see the notes after them.", "zero_of_the_shifts": "The blank only adds HfO₂ to HfO₂, which should shift nothing, yet its vacuum step lies 0.26 ± 0.05 V from that of the stack with no layer, for an unknown cause. So the zero of these shifts is unsure by about that much, and those from the blank were mostly more negative than the measured ones.", "threshold_shift_of_all_cells_V": {"mean": -0.532, "standard_error": 0.08, "cells": 127, "mean_from_the_stack_with_no_layer": -0.267}, "r2SCAN": {"vacuum_step_hafnia_less_silica_eV": -1.342, "slab_gap_eV": 3.694, "highest_filled_state_shares": {"Si": 0.01, "O": 0.95, "Hf": 0.02, "Pm": 0.03}, "lowest_empty_state_shares": {"Si": 0.0, "O": 0.4, "Hf": 0.59, "Pm": 0.0}, "threshold_shift_V": 0.491, "largest_force_left_eV_per_angstrom": 0.553, "dopants": {"Pm": {"effective_coordination_number": 5.28, "oxygen_bond_angstrom": 2.349, "share_of_its_oxygens_on_Si": 0.46, "share_of_its_oxygens_on_Hf": 0.54}}, "Si_O_Si_bridges": 42, "oxygens_on_one_Si": 12, "O_O_bonds": 0}, "structure_from_the_learned_potentials": {"cell_angstrom": [10.5, 10.5, 29.0], "elements": "Si O Si O O O O O O Si O O O O Si Si O Si O Si O O O O Si O Si Si O O Si O O Si Si Si O O O Si O Si O O O Si Si Si Si O O O O O O O O O O O Si Si O O Si O O Si O O O O O O O Hf Hf O O Hf O O O Hf O O Hf O Hf O O Hf O Hf O O Hf Hf O O Hf O O Hf O O O O Hf Hf Hf O O O O O Hf O Hf O O O O O O O O Hf Hf O O O Hf Hf Hf O O O O O O Hf Hf O O O O Pm O Pm Pm O O O Pm Pm O O Pm O Pm O Pm O", "tags": "00010100001101010001111001111001111101100101001000011001000111011110001111212111112121212121211111221211212122221112212222211211122122121222122211111111111111111111", "positions_angstrom": [[9.522, 5.212, 6.257], [1.116, 10.161, 7.468], [8.882, 2.516, 6.25], [3.437, 2.056, 17.73], [2.77, 6.05, 5.425], [0.295, 4.682, 11.751], [8.828, 3.955, 5.474], [6.67, 3.954, 8.823], [2.35, 8.626, 5.543], [1.227, 9.735, 5.878], [1.899, 9.396, 14.148], [8.28, 3.338, 11.807], [7.623, 1.512, 5.983], [4.423, 8.178, 9.991], [9.323, 7.994, 6.197], [3.313, 4.472, 9.0], [2.025, 3.406, 5.162], [4.542, 7.228, 8.708], [2.175, 1.933, 7.213], [2.288, 0.553, 11.384], [8.496, 1.001, 10.475], [0.103, 1.282, 8.915], [9.747, 3.73, 13.899], [5.944, 7.46, 7.889], [6.15, 8.318, 6.509], [2.976, 7.12, 12.152], [9.041, 7.536, 12.163], [9.919, 7.817, 9.344], [2.464, 0.794, 9.753], [8.635, 5.38, 7.625], [1.447, 2.0, 5.756], [3.266, 9.778, 11.612], [6.175, 2.141, 10.726], [3.892, 8.248, 11.536], [0.408, 5.069, 10.141], [9.318, 4.391, 12.513], [1.71, 0.561, 5.035], [4.203, 3.159, 9.355], [8.834, 7.421, 10.528], [3.375, 7.465, 5.993], [9.518, 6.581, 5.415], [7.59, 1.868, 11.534], [7.717, 8.217, 6.089], [4.274, 5.737, 9.321], [3.365, 7.484, 7.618], [2.111, 4.739, 6.139], [0.534, 9.644, 13.306], [8.258, 4.146, 8.6], [6.875, 0.624, 7.15], [3.033, 4.495, 7.434], [9.944, 7.774, 7.703], [7.143, 1.149, 12.916], [0.828, 0.13, 11.993], [5.924, 9.937, 6.602], [8.842, 2.826, 7.848], [9.98, 9.416, 9.623], [4.935, 7.755, 5.538], [0.576, 4.932, 6.637], [10.242, 9.147, 5.509], [0.536, 6.644, 9.714], [9.285, 0.336, 9.194], [5.736, 2.668, 9.26], [5.98, 1.523, 8.142], [10.049, 10.325, 14.415], [3.907, 1.815, 16.169], [9.447, 4.438, 9.715], [5.157, 8.568, 12.507], [1.67, 0.915, 8.365], [10.326, 1.927, 5.879], [8.086, 10.448, 7.995], [1.856, 4.405, 9.75], [8.763, 5.946, 12.664], [5.295, 8.727, 19.869], [6.949, 1.986, 19.064], [1.442, 4.602, 23.96], [1.717, 3.627, 17.24], [8.447, 6.047, 22.43], [8.999, 3.496, 19.482], [6.625, 4.97, 18.382], [1.34, 7.05, 18.252], [5.162, 2.648, 15.677], [1.902, 0.6, 20.256], [6.69, 2.212, 21.954], [9.992, 5.225, 19.79], [1.435, 2.159, 23.898], [1.26, 8.784, 19.39], [3.191, 3.455, 23.537], [1.4, 5.868, 20.326], [6.692, 3.462, 23.541], [3.458, 9.665, 17.968], [4.945, 9.853, 23.957], [9.045, 1.734, 18.448], [10.189, 7.454, 21.939], [3.279, 9.149, 19.888], [5.971, 7.426, 17.551], [3.183, 7.223, 19.119], [9.77, 9.18, 19.716], [5.072, 9.066, 16.759], [6.695, 10.182, 22.144], [8.448, 9.859, 23.955], [6.594, 10.395, 19.578], [3.195, 4.926, 22.145], [2.029, 3.551, 19.445], [6.536, 7.078, 19.428], [10.192, 10.181, 22.133], [4.679, 3.541, 19.954], [3.19, 2.204, 21.949], [3.112, 5.147, 17.69], [4.945, 0.796, 22.435], [10.195, 8.708, 23.523], [1.443, 0.793, 22.422], [10.184, 2.208, 21.943], [6.231, 9.493, 15.004], [0.351, 2.21, 17.572], [8.141, 5.82, 20.353], [8.443, 2.166, 23.906], [4.945, 6.044, 22.434], [8.596, 0.471, 20.232], [3.196, 8.707, 23.527], [6.705, 7.46, 21.948], [3.198, 7.453, 21.944], [3.197, 10.178, 22.136], [4.939, 4.605, 23.965], [7.828, 8.646, 19.639], [1.094, 4.65, 15.579], [1.444, 7.411, 23.892], [4.768, 0.649, 20.3], [6.734, 3.76, 19.907], [3.246, 1.998, 19.778], [8.455, 7.416, 23.905], [6.694, 4.932, 22.151], [9.908, 7.192, 18.976], [8.443, 0.8, 22.428], [1.444, 6.039, 22.426], [3.329, 5.201, 19.722], [4.938, 2.162, 23.911], [5.107, 5.984, 20.389], [4.95, 7.412, 23.903], [8.444, 4.61, 23.962], [10.194, 4.926, 22.141], [6.491, 10.25, 17.624], [6.7, 8.709, 23.533], [10.19, 3.456, 23.533], [1.446, 9.853, 23.948], [4.374, 7.582, 15.458], [3.969, 0.256, 15.695], [7.233, 5.487, 15.338], [7.971, 0.509, 15.148], [0.285, 5.1, 17.933], [9.126, 4.432, 16.029], [2.381, 7.001, 14.485], [2.954, 1.696, 12.308], [7.955, 8.406, 12.917], [9.785, 10.259, 18.022], [5.23, 5.05, 16.38], [1.412, 10.284, 16.594], [3.64, 5.008, 14.351], [10.493, 8.165, 12.684], [4.829, 0.214, 13.358], [1.32, 7.965, 16.538], [2.057, 3.636, 13.641], [8.36, 2.241, 16.622], [6.378, 7.273, 14.02], [2.433, 2.321, 15.569]]}, "structure_after_r2SCAN": {"cell_angstrom": [10.5, 10.5, 29.0], "elements": "Si O Si O O O O O O Si O O O O Si Si O Si O Si O O O O Si O Si Si O O Si O O Si Si Si O O O Si O Si O O O Si Si Si Si O O O O O O O O O O O Si Si O O Si O O Si O O O O O O O Hf Hf O O Hf O O O Hf O O Hf O Hf O O Hf O Hf O O Hf Hf O O Hf O O Hf O O O O Hf Hf Hf O O O O O Hf O Hf O O O O O O O O Hf Hf O O O Hf Hf Hf O O O O O O Hf Hf O O O O Pm O Pm Pm O O O Pm Pm O O Pm O Pm O Pm O", "tags": "00010100001101010001111001111001111101100101001000011001000111011110001111212111112121212121211111221211212122221112212222211211122122121222122211111111111111111111", "positions_angstrom": [[9.522, 5.212, 6.257], [1.116, 10.161, 7.468], [8.882, 2.516, 6.25], [3.63, 2.179, 16.963], [2.77, 6.05, 5.425], [0.362, 4.558, 11.75], [8.828, 3.955, 5.474], [6.67, 3.954, 8.823], [2.35, 8.626, 5.543], [1.227, 9.735, 5.878], [1.835, 9.264, 13.748], [8.353, 3.288, 11.796], [7.623, 1.512, 5.983], [4.433, 8.223, 9.926], [9.323, 7.994, 6.197], [3.333, 4.481, 8.994], [2.025, 3.406, 5.162], [4.542, 7.228, 8.708], [2.175, 1.933, 7.213], [2.378, 0.54, 11.267], [8.512, 1.0, 10.42], [0.125, 1.28, 8.922], [9.681, 3.833, 13.972], [5.944, 7.46, 7.889], [6.15, 8.318, 6.509], [2.766, 7.079, 11.851], [8.888, 7.504, 12.017], [9.843, 7.807, 9.338], [2.578, 0.776, 9.652], [8.635, 5.38, 7.625], [1.447, 2.0, 5.756], [3.328, 9.759, 11.521], [6.198, 2.14, 10.728], [3.815, 8.176, 11.438], [0.401, 5.048, 10.158], [9.351, 4.37, 12.525], [1.71, 0.561, 5.035], [4.212, 3.166, 9.366], [8.612, 7.46, 10.376], [3.375, 7.465, 5.993], [9.518, 6.581, 5.415], [7.644, 1.858, 11.49], [7.717, 8.217, 6.089], [4.3, 5.736, 9.315], [3.365, 7.484, 7.618], [2.111, 4.739, 6.139], [0.487, 9.583, 12.932], [8.258, 4.146, 8.6], [6.875, 0.624, 7.15], [3.033, 4.495, 7.434], [9.944, 7.774, 7.703], [7.23, 1.031, 12.812], [0.863, 0.164, 11.73], [5.924, 9.937, 6.602], [8.842, 2.826, 7.848], [9.977, 9.403, 9.604], [4.935, 7.755, 5.538], [0.576, 4.932, 6.637], [10.242, 9.147, 5.509], [0.43, 6.629, 9.768], [9.304, 0.321, 9.17], [5.744, 2.668, 9.263], [5.98, 1.523, 8.142], [10.062, 10.28, 14.076], [3.774, 1.676, 15.412], [9.46, 4.405, 9.708], [5.04, 8.321, 12.468], [1.67, 0.915, 8.365], [10.326, 1.927, 5.879], [8.086, 10.448, 7.995], [1.887, 4.438, 9.772], [8.8, 5.906, 12.439], [5.308, 8.721, 18.71], [7.022, 1.985, 18.512], [1.482, 4.576, 23.232], [1.738, 3.676, 16.489], [8.488, 6.021, 21.702], [9.06, 3.559, 18.585], [6.717, 4.868, 17.577], [1.341, 7.067, 17.635], [5.042, 2.33, 14.702], [1.906, 0.622, 19.581], [6.731, 2.185, 21.226], [10.051, 5.209, 19.087], [1.476, 2.132, 23.17], [1.276, 8.668, 18.959], [3.231, 3.428, 22.809], [1.465, 5.822, 19.604], [6.732, 3.435, 22.813], [3.266, 9.853, 17.433], [4.986, 9.826, 23.229], [9.178, 1.668, 17.817], [10.229, 7.428, 21.211], [3.262, 9.141, 19.243], [6.444, 7.513, 16.651], [3.233, 7.213, 18.361], [9.793, 9.136, 19.086], [5.02, 9.103, 16.42], [6.736, 10.155, 21.416], [8.488, 9.833, 23.227], [6.663, 10.428, 18.912], [3.236, 4.899, 21.417], [2.093, 3.522, 18.71], [6.65, 7.055, 18.549], [10.232, 10.154, 21.405], [4.728, 3.496, 19.279], [3.23, 2.178, 21.221], [3.314, 5.006, 16.992], [4.986, 0.77, 21.707], [10.236, 8.682, 22.795], [1.483, 0.766, 21.694], [10.224, 2.182, 21.215], [6.106, 9.517, 14.658], [0.422, 2.181, 16.891], [8.163, 5.753, 19.625], [8.484, 2.14, 23.178], [4.986, 6.017, 21.706], [8.684, 0.446, 19.556], [3.237, 8.68, 22.799], [6.746, 7.433, 21.22], [3.239, 7.426, 21.216], [3.238, 10.151, 21.408], [4.98, 4.578, 23.237], [7.846, 8.634, 19.022], [1.609, 4.846, 14.854], [1.485, 7.385, 23.164], [4.787, 0.556, 19.606], [6.755, 3.793, 19.225], [3.282, 1.962, 19.008], [8.495, 7.389, 23.177], [6.735, 4.906, 21.423], [9.892, 7.155, 18.321], [8.483, 0.774, 21.7], [1.485, 6.012, 21.698], [3.419, 5.183, 18.968], [4.978, 2.135, 23.183], [5.221, 5.973, 19.608], [4.991, 7.386, 23.175], [8.485, 4.583, 23.234], [10.234, 4.9, 21.413], [6.643, 10.363, 16.992], [6.741, 8.683, 22.805], [10.231, 3.429, 22.805], [1.486, 9.826, 23.22], [4.223, 7.687, 15.293], [3.791, 0.105, 15.126], [7.044, 5.176, 14.773], [7.989, 0.201, 14.892], [0.341, 5.127, 17.188], [8.737, 4.348, 15.904], [2.483, 6.988, 14.161], [3.08, 1.701, 12.12], [7.869, 8.292, 12.931], [9.868, 10.173, 17.364], [5.189, 4.428, 15.626], [1.332, 10.245, 15.848], [4.108, 5.146, 13.797], [10.361, 8.2, 12.297], [4.997, 0.144, 13.022], [1.229, 7.986, 15.973], [2.483, 3.8, 13.035], [8.303, 2.113, 16.108], [6.24, 7.214, 14.07], [2.357, 2.303, 14.867]]}, "notes_on_the_results": {"known_limit": "Where our DFT code holds a lanthanide's 4f shell in the core, it uses pslibrary's PAW files with an added f projector. That projector was set by agreement with VASP, so a repeat in VASP isn't wholly independent. "}, "run_times": ["melt and quench of 2 cells with the learned potential PET-MAD, 64 runs (164 atoms): 2,072 to 5,028 s each on 4 vCPUs (AMD EPYC, Intel Xeon).", "r²SCAN relaxation in our DFT code, 128 runs (164 atoms): 156 to 1,005 s each on 16 vCPUs (AMD EPYC, Intel Xeon).", "HSE06 single point in our DFT code, 4 runs (164 atoms): 430 to 716 s each on 16 vCPUs (AMD EPYC, Intel Xeon)."]}